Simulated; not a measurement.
{"formula": "C9H6BrNO2", "space_group": "P2_1/c", "property": "spin–orbit splittings at the band edges", "method": {"name": "r²SCAN with spin–orbit coupling", "program": "dft", "known_error": "In our tests on 11 semiconductors with no atom heavier than tellurium, r²SCAN's split-off energies were typically 5% under the measured ones (in Carrier and Wei, arXiv:cond-mat/0403409), while its gaps are usually too narrow, and its spin splittings have had only one test against measurement (Sakano et al., arXiv:1205.3005)."}, "notes": ["The bands, and so the gap, were made self-consistent with spin–orbit coupling, with no atom moved.", "The crystal has an inversion, which with time reversal keeps every level twofold, so no band's spins are split.", "Coordinates of k are in the reciprocal axes of the conventional cell.", "The remaining notes are on the crystal's structure and ground state.", "In a crystal of molecules, the gap in r²SCAN+rVV10 was typically 35 to 45% narrower than by G₀W₀ in our tests."], "values": {"r²SCAN_gap_without_the_coupling_eV": 3.17, "r²SCAN_gap_with_the_coupling_eV": 3.17, "valence_top_at": "near k = (0, 0, 0.33)", "conduction_bottom_at": "Γ", "valence_spin_splitting_meV": 0, "valence_spin_splitting_coefficient_α_eV_Å": 0, "conduction_spin_splitting_meV": 0, "conduction_spin_splitting_coefficient_α_eV_Å": 0}, "structure": {"cell": {"a": 6.938, "b": 11.59, "c": 11.146, "beta": 110.43}, "sites": [["C", "4e", 0.093, 0.0483, 0.1746], ["C", "4e", 0.1319, 0.1957, 0.3425], ["C", "4e", 0.1481, 0.083, 0.3056], ["C", "4e", 0.2167, 0.0145, 0.4205], ["C", "4e", 0.2411, 0.0925, 0.5224], ["C", "4e", 0.2562, 0.6024, 0.9487], ["C", "4e", 0.3059, 0.0589, 0.65], ["C", "4e", 0.3166, 0.6385, 0.0751], ["C", "4e", 0.3412, 0.5578, 0.1727], ["H", "4e", 0.0577, 0.5792, 0.5604], ["H", "4e", 0.0765, 0.229, 0.7838], ["H", "4e", 0.1709, 0.2291, 0.0217], ["H", "4e", 0.2405, 0.6649, 0.8737], ["H", "4e", 0.3277, 0.1202, 0.7268], ["H", "4e", 0.345, 0.7291, 0.0987], ["O", "4e", 0.0344, 0.1179, 0.0836], ["O", "4e", 0.1054, 0.5635, 0.6557], ["N", "4e", 0.1896, 0.2012, 0.4712], ["Br", "4e", 0.4266, 0.61, 0.3453]], "relaxed_in": "r²SCAN+rVV10", "starting_structure": "a measured one from the Crystallography Open Database"}, "ground_state": {"method": "r²SCAN+rVV10", "program": "dft", "energy_above_hull_meV_per_atom": 238, "magnetic_order": "none"}, "notes_on_the_results": {"notes": ["Without the coupling, neither edge is a threefold level that lies clear of the other bands, so no split-off energy is given.", "The remaining notes are on the crystal's structure and ground state.", "Its volume ends 7% smaller than in the measured structure from which it began. The calculation leaves out thermal and zero-point expansion."]}, "run_times": {"this_property": ["r²SCAN single point, 2 runs (76 atoms): 9 s (12 k-points) and 25 s (48 k-points) on 16 vCPUs (Intel Xeon).", "r²SCAN single point with band energies, 2 runs (76 atoms, 12 k-points): 30 s (bands at 39 k-points) and 42 s (bands at 55 k-points) on 16 vCPUs (Intel Xeon).", "r²SCAN+SOC single point with band energies (76 atoms, 12 k-points, with a search for the band edges over many further k-points): 45 s on 16 vCPUs (Intel Xeon).", "Together these used 40 vCPU-minutes."]}}